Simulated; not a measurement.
{"formula": "Ca2V2O7", "space_group": "C2/m", "property": "point defect", "of": {"defect": "Li on Ca's site"}, "method": {"name": "HSE06 supercell at one k-point, with the atoms held where r²SCAN left them after a search in PBEsol, and corrected for its size", "program": "VASP 6.6.1, with our DFT code for the band gap and the permittivities, and pydefect 0.10.1 for the correction"}, "notes": ["Charges from +1 to −1 were calculated, in a supercell of 66 atoms whose images lie 9.9 Å apart. There, at one mean-value k-point, away from Γ, VASP relaxed ten defect structures with PBEsol, and then, with r²SCAN, the best at each charge that the defect held. A relaxation stops, often at its first step in the second functional, once it is predicted to gain under 4 meV more in the first or 8 meV in the second, and that gain is counted. One that runs out of steps may have up to 50 meV left. The size correction (after Kumagai and Oba) uses a static permittivity of 8.1 to 10.2 by axis.", "Only the nearest neighbours are listed, so longer bonds may be left out.", "In such a compound of V, HSE06's gap may be too wide as well as too narrow, and the levels' depths err with it.", "The remaining notes are on the crystal's structure and ground state.", "In our tests on thirteen oxides of pentavalent V, the gap in r²SCAN was from 13% narrower than the measured one to 30% wider, and more often wider."], "values": {"host_band_gap_eV": 4.78, "stable_charges": [0, -1], "transition_levels": [{"charges": "0/-1", "above_valence_band_eV": 0.98, "below_conduction_band_eV": 3.8}]}, "structure": {"cell": {"a": 7.221, "b": 9.262, "c": 4.951, "beta": 102.31}, "sites": [["Ca", "4g", 0, 0.3054, 0], ["V", "4i", 0.225, 0, 0.4105], ["O", "2c", 0, 0, 0.5], ["O", "4i", 0.3864, 0, 0.7123], ["O", "8j", 0.2408, 0.1503, 0.2227]], "relaxed_in": "r²SCAN", "starting_structure": "a calculated one from the Alexandria database"}, "ground_state": {"method": "r²SCAN", "program": "our DFT code", "energy_above_hull_meV_per_atom": 0, "magnetic_order": "none"}, "notes_on_the_results": {"notes": ["VASP then ran HSE06 on two of the defect's structures and on the perfect cell, with the atoms held. Those are the states that were stable in r²SCAN or might become so, and the hybrid hasn't tested any other charge. The valence-band top is the perfect cell's highest level, moved by r²SCAN's step from its k-point to the true top, and the gap of 4.8 eV is HSE06's by our DFT code.", "As the Fermi level rises through the gap, the defect's charge goes from 0 to −1. (0/−1) lies 0.98 eV above the valence-band top and 3.80 eV below the conduction-band bottom. No positive state was found to be stable in the gap.", "Counting from the valence-band top, the study from r²SCAN's energies, in the same gap, has (0/−1) at 1.06 eV.", "At a charge of −1, it has 4 O at 2.04 to 2.28 Å, where Ca had 6 O at 2.34 to 2.40 Å (of which 2 O are now 2.86 to 3.02 Å away), and lies 0.5 Å off the site. At a charge of 0, with one unpaired electron and 76% of the atoms' spin on two O, it has 6 O at 2.12 to 2.47 Å, where Ca had 6 O at 2.34 to 2.40 Å."], "on_the_method": {"known_error": "Only two deep acceptors' levels were checked, which were 0.06 and 0.13 eV deeper than measured."}}, "run_times": {"this_property": ["Our DFT code, r²SCAN single point (11 atoms, 60 k-points): 8 s on 4 vCPUs (AMD EPYC).", "Our DFT code, HSE06 single point with band energies (11 atoms, 36 k-points, bands at 4 k-points): 43 s on 16 vCPUs (AMD EPYC).", "Our DFT code, r²SCAN single point with band energies (11 atoms, 135 k-points, bands at 4 k-points): 10 s on 4 vCPUs (AMD EPYC).", "Our DFT code, r²SCAN DFPT Γ-point phonons, permittivity and Born charges with their ground state (11 atoms, 60 k-points, further k-points of its own for the field's response): 19 s on 16 vCPUs (AMD EPYC).", "pydefect, finite-size charge corrections, 9 runs: 2 to 3 s each on 4 vCPUs, summing to 21 s.", "Its runs, timed or not, include those on the perfect crystal, and the semilocal search for the defect's structures."]}}